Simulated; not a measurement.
{"formula": "Li2Nb4O11", "space_group": "C2/c", "property": "large polarons", "method": {"name": "r²SCAN, by Fröhlich's model and Feynman's solution of it, from the band masses, the Born charges and the vibrations at Γ", "program": "dft", "known_error": "In our tests on six simple semiconductors and halides, the electrons' coupling lay within 20% of the value that follows from measurements in five (listed by Devreese, arXiv:cond-mat/0004497) and was half of it in CuCl (whose measured phonon we took from memory), and holes, edges of d or f bands and compounds of Pb, Bi or Po weren't tested."}, "notes": ["Masses are in electron masses, at the polar phonons' energy from each band edge, and α is the Fröhlich coupling. The model leaves out short-range forces, which can trap a carrier whatever its α.", "Here k is in the reciprocal vectors of the cell that is given.", "The remaining notes are on the crystal's structure and ground state.", "In a wide-gap oxide of Ti, V, Nb, Ta, Mo or W, the gap in r²SCAN is typically 0 to 15% below the measured edge of absorption, by our tests."], "caution": "Some of these results are doubtful; see the notes after them.", "values": {"electron_frohlich_coupling": null, "electron_polaron_binding_meV": null, "electron_polaron_mass_m_e": null, "hole_frohlich_coupling": null, "hole_polaron_binding_meV": null, "hole_polaron_mass_m_e": null, "mean_longitudinal_polar_phonon_meV": null}, "structure": {"cell": {"a": 10.968, "b": 6.156, "c": 12.712, "beta": 106.84}, "sites": [["Li", "8f", 0.1075, 0.2563, 0.5588], ["Nb", "4c", 0.25, 0.25, 0], ["Nb", "4e", 0, 0.617, 0.25], ["Nb", "8f", 0.1755, 0.0749, 0.2486], ["O", "4e", 0, 0.9913, 0.25], ["O", "8f", 0.077, 0.3374, 0.9079], ["O", "8f", 0.1152, 0.3656, 0.2474], ["O", "8f", 0.1576, 0.2532, 0.7206], ["O", "8f", 0.1693, 0.0731, 0.0935], ["O", "8f", 0.2465, 0.0093, 0.4058]], "relaxed_in": "r²SCAN", "starting_structure": "a calculated one from the Materials Project"}, "ground_state": {"method": "r²SCAN", "program": "dft", "energy_above_hull_meV_per_atom": 47, "magnetic_order": "none"}, "notes_on_the_results": {"notes": ["A vibration at Γ is imaginary, at 104i cm⁻¹, so the crystal would distort. That vibration's kinetic energy is 78% Nb and 21% O.", "ε∞ is 5.44. What follows is for the undistorted crystal, and leaves out any vibration that stays imaginary with the long wave's own field. By the others, 1/ε∞ − 1/ε₀, as a mean over directions, is 0.199, which is over 1/ε∞, as it can be only in an unstable crystal. The longitudinal polar modes that screen most lie between 12 and 110 meV. One mean stands for them only roughly. Of all this, only ε∞ counts as a value.", "Electrons, at the zone-boundary point k = (0.5, 0.5, −0.5): the conductivity mass is 1.3, and α uses ⟨√m⟩² = 1.5. Summed over the polar modes, α is 4.25, and with a mean phonon of 57 meV the length √(ħ/2mω) is 6.7 Å. The polaron is bound by 257 meV, and its mass is 4.7. With the band's anisotropy, the coupling is taken to add to the polaron's mass as α = 4.78 would in a round band. By direction and band, the masses run from about 0.73 to 2.9 or more, so one mass stands for them only roughly. None of these numbers for the electrons counts as a value, since the crystal would distort, and since in r²SCAN another valley at the zone-boundary point k = (1, 0, 0), or a flat stretch of the band, lies within 0.05 eV of their edge, and the model leaves that out.", "Holes, at Γ: the conductivity mass is 1.5, and α uses ⟨√m⟩² = 2.3. Summed over the polar modes, α is 5.20, and with a mean phonon of 58 meV the length √(ħ/2mω) is 5.3 Å. The polaron is bound by 328 meV, and its mass is 6.2. By direction and band, the masses run from about 0.86 to 11 or more, so one mass stands for them only roughly. So heavy a carrier, with so short a length, may really be a small polaron, which this model doesn't describe. None of these numbers for the holes counts as a value, since the crystal would distort."]}, "run_times": {"this_property": ["r²SCAN DFPT Γ-point phonons, permittivity and Born charges with their ground state (34 atoms, 30 k-points, further k-points of its own for the field's response): 2.8 min on 16 vCPUs (Intel Xeon).", "r²SCAN single point with band energies, 4 runs (34 atoms, 30 k-points): from 12 s (bands at 5 k-points) to 48 s (bands at 105 k-points) on 16 vCPUs, summing to 1.7 min.", "r²SCAN single point with band energies (34 atoms, 30 k-points, bands at 1 k-point): 18 s on 4 vCPUs (Intel Xeon).", "Together these used 73 vCPU-minutes."]}}